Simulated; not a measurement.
{"formula": "Cu3Co(PO4)4", "space_group": "Pm", "property": "surface energy and work function", "of": {"face": "(0 1 0)", "terminations": ["1.5 O (out of 2 O), with CuCoP2O4 at 1.16 Å beneath it as cut", "0.5 O (out of 2 O), with 2 O at 0.56 Å, Cu2P2O4 at 1.77 Å, 2 O at 2.97 Å, 2 O at 3.55 Å and CuCoP2O4 at 4.72 Å beneath it as cut"]}, "method": {"name": "r²SCAN on a slab", "program": "dft", "known_error": "In our r²SCAN tests on four faces of Fe and Ni, work functions were 0.25 to 1.0 eV too low, and Fe's mean surface energy matched measurement; other magnets' are untested."}, "notes": ["The slab was started in the crystal's magnetic order, and no other was tried at the face.", "The surface stress is rough: in our test on one face of a metal, it went from 0.8 to 1.9 N/m with the mesh and the thickness.", "The moments are sizes, for each element's outermost atoms, however deep those lie. Each is within a sphere whose radius is about 0.4 of its atom's shortest bond, so a change in that bond at the face changes the value by that alone.", "The cut shares one plane's atoms unevenly between the two sides, and a face that ends in a whole plane can have very different values.", "The cut breaks 5.0 Cu–O (1.82 to 1.85 Å), 2.0 Co–O (1.91 Å) and 1.0 P–O (1.54 Å) bonds per nm², for the two new faces together.", "The slab's two sides differ, so its energy and stress are their means, and any pair of numbers is in the order of the terminations.", "The slab's atoms weren't shaken in DFT, so any distortion that orders the orbitals at the face may have been missed. In our tests with a U on six faces whose ions have a choice of orbitals, shaking lowered two surface energies, by 12 and 23%.", "The slab is bare and stoichiometric. A learned potential (PET-OMat) chose its cut and starting positions, from which r²SCAN relaxed it, with its middle held. A reconstruction may have been missed, and no other thickness was tried.", "The remaining notes are on the crystal's structure and ground state.", "r²SCAN can choose the wrong magnetic order, or give one to a crystal that really has none."], "caution": "Some of these results are doubtful; see the notes after them.", "structure": {"cell": {"a": 5.017, "b": 5.908, "c": 9.916, "beta": 93.27}, "sites": [["Cu", "1a", 0, 0, 0], ["Cu", "1a", 0.2333, 0, 0.4996], ["Cu", "1b", 0.5051, 0.5, 0.8791], ["Co", "1b", 0.8267, 0.5, 0.394], ["P", "1a", 0.4219, 0, 0.8044], ["P", "1a", 0.8061, 0, 0.2921], ["P", "1b", 0.3282, 0.5, 0.5796], ["P", "1b", 0.957, 0.5, 0.0816], ["O", "1a", 0.1108, 0, 0.3254], ["O", "1a", 0.1238, 0, 0.8286], ["O", "1a", 0.4509, 0, 0.6504], ["O", "1a", 0.7726, 0, 0.1377], ["O", "1b", 0.0185, 0.5, 0.2341], ["O", "1b", 0.2746, 0.5, 0.7302], ["O", "1b", 0.6221, 0.5, 0.5583], ["O", "1b", 0.6526, 0.5, 0.0531], ["O", "2c", 0.0943, 0.2988, 0.0149], ["O", "2c", 0.1602, 0.3065, 0.5063], ["O", "2c", 0.5796, 0.1987, 0.8697], ["O", "2c", 0.6747, 0.2094, 0.3535]], "relaxed_in": "r²SCAN", "starting_structure": "a calculated one from the Materials Project", "slab": {"atoms": 96, "thickness_A": 11.8, "surface_cell": {"a": 10.03, "b": 10.85, "gamma": 65.8}}}, "values": {"mean_surface_energy_J_per_m2": 0.5, "work_function_eV": [7.57, 7.79], "mean_tensile_surface_stress_averaged_over_directions_N_per_m": 0.9, "outer_atoms_move_out_from_slab_middle_A": [{"O": {"least": -0.04, "greatest": 0.08}}, {"O": -0.23}], "moment_within_spheres_of_topmost_atoms_μB": [{"Co": 2.8}, {"Co": 2.78}], "their_moment_within_spheres_in_the_crystal_μB": [{"Co": 2.88}, {"Co": 2.88}]}, "ground_state": {"method": "r²SCAN", "program": "dft", "energy_above_hull_meV_per_atom": 89, "magnetic_order": "antiferromagnetic"}, "notes_on_the_results": {"notes": ["Relaxing forms new O–O bonds of 1.29 Å.", "It moves O atoms by up to 1.8 Å, so the values are of a face that has rearranged, and may no longer end as it was cut.", "The slab has a gap of 0.11 eV, at whose middle the Fermi level is taken.", "In r²SCAN+U (U = 2.3 eV on Co) the crystal has a gap of 0.07 eV. Here it's relaxed and cut without the U, which our slabs keep only for closed shells, or for magnets with a clear gap. The slab's d or f electrons may still have settled in other orbitals than the crystal's, which isn't checked directly.", "Another cut of this face gives 0.48 J/m², as the mean of its two sides.", "The remaining notes are on the crystal's structure and ground state.", "Without a U, the gap in r²SCAN of a compound with moments on an open d shell can be several times too narrow."]}, "run_times": {"this_property": ["The learned potential PET-OMat, first guess at the structure, which DFT may not use (48 atoms): 13 s on 4 vCPUs (AMD EPYC).", "The learned potential PET-OMat, screening and relaxations of candidate slabs, 4 runs: from 3.2 min (at most 96 atoms, 1 face) to 15 min (at most 200 atoms, 8 faces) on 16 vCPUs (AMD EPYC), summing to 30 min.", "r²SCAN relaxation in a fixed cell, 4 runs (spin-polarised, cell with vacuum): from 12 min (96 atoms, 16 k-points, 12 steps) to 47 min (96 atoms, 25 k-points, 26 steps) on 16 vCPUs (Intel Xeon), summing to 1.8 h.", "r²SCAN single point, 7 runs (spin-polarised): from 5.2 min (48 atoms, 375 k-points) to 21 min (96 atoms, 30 k-points, cell with vacuum) on 16 vCPUs, summing to 78 min.", "r²SCAN single point with band energies (96 atoms, 30 k-points, bands at 14 k-points, spin-polarised, cell with vacuum): 27 min on 16 vCPUs (Intel Xeon).", "Together these used 65 vCPU-hours.", "These runs were for 4 cuts of its faces together."]}}